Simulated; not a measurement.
{"material": "amorphous SiO₂/largely crystalline HfO₂ with an oxide layer of 50% Ga and 50% Sn", "family": "dipole layers between amorphous silica and largely crystalline hafnia", "design": {"dopant": "Sn", "codopant": "Ga", "share": 50}, "added_cations_1e14_per_cm2": {"Ga": 3.63, "Sn": 3.63}, "method": "Learned potentials made this structure. NEP89 quenched the two films, and PET-MAD relaxed them, and then, with every mass set to 25 u, melted the middle of the stack at 5000 K, held it at 3200 K for 4.5 ps, cooled it to 1400 K in 9 ps and then to 100 K, and relaxed it. r²SCAN at 500 eV (PAW, Γ point, dipole correction) then relaxed it for up to 12 steps, towards 0.12 eV/Å. Atoms tagged 0 stayed where the potentials put them, and those tagged 2 moved as one body. The undoped stacks' and crystalline oxides' values were calculated beforehand in the DFT code, with the same PAW files. A threshold shift is the vacuum step of a blank, which is the same stack with a layer of HfO₂, less this stack's.", "check_against_measurements": "This method missed its check: for six elements, differences between mean shifts were 0.32 V off, where 0.25 was allowed and predicting no change gives 0.44. That supports a large change's direction, and not its size. The other quantities are unchecked. No measured shift was compared for Ga. No measured shift was compared for Sn.", "limits": "There is no silicon channel, gate metal or fixed charge, and the layer was put at the interface by hand. The potentials have no explicit long-range electrostatics. PET-MAD's energies favour large dipoles more than r²SCAN's do, so it probably exaggerates differences between layers. The slab's free faces can set its gap. The melt's height is fixed by an assumed volume for each oxide, which the added thickness mostly repeats.", "note": "This is one small glass. Its step scatters from glass to glass by 0.6 to 1.2 V, depending on the layer, so only the mean of many is a prediction. A state's shares are as the DFT code divides it among the atoms, and another division would give other shares.", "zero_of_the_shifts": "The blank only adds HfO₂ to HfO₂, which should shift nothing, yet its vacuum step lies 0.26 ± 0.05 V from that of the stack with no layer, for an unknown cause. So the zero of these shifts is unsure by about that much, and those from the blank were mostly more negative than the measured ones.", "threshold_shift_of_all_cells_V": {"mean": 0.035, "standard_error": 0.071, "cells": 122, "mean_from_the_stack_with_no_layer": 0.296}, "r2SCAN": {"vacuum_step_hafnia_less_silica_eV": -2.93, "slab_gap_eV": 3.039, "highest_filled_state_shares": {"O": 0.96, "Si": 0.03, "Hf": 0.0, "Ga": 0.01, "Sn": 0.0}, "lowest_empty_state_shares": {"O": 0.54, "Si": 0.04, "Hf": 0.16, "Ga": 0.02, "Sn": 0.24}, "threshold_shift_V": 1.002, "largest_force_left_eV_per_angstrom": 0.101, "dopants": {"Ga": {"effective_coordination_number": 3.97, "oxygen_bond_angstrom": 1.85, "share_of_its_oxygens_on_Si": 0.41, "share_of_its_oxygens_on_Hf": 0.82}, "Sn": {"effective_coordination_number": 4.79, "oxygen_bond_angstrom": 1.997, "share_of_its_oxygens_on_Si": 0.5, "share_of_its_oxygens_on_Hf": 0.55}}, "Si_O_Si_bridges": 39, "oxygens_on_one_Si": 18, "O_O_bonds": 0}, "structure_from_the_learned_potentials": {"cell_angstrom": [10.5, 10.5, 29.0], "elements": "O O O O Si O O Si Si Si O O Si O O O O Si Si O O O O O Si Si O Si O O O O O Si Si Si O Si Si Si Si O O O O O O Si O O O O O O O O O O Si Si Si O O Si O O Si O O O Si O O O O O Hf O O Hf O O O O Hf O O O O O O O Hf O Hf O Hf O O Hf O O Hf Hf Hf Hf O Hf Hf O O Hf O O Hf O O O O O O Hf Hf O Hf O O O O O Hf Hf Hf O O Hf O Hf O O Hf O O O Ga Ga O O Sn O Ga Sn O O O O O O Sn Sn O O O Ga O O", "tags": "1011010000011000100100010110010101111111100011011001010111101110100100012111122221221221111122111222111211122112121221212111211212122222122112221111111111111111111111", "positions_angstrom": [[2.131, 7.053, 10.484], [8.428, 9.501, 7.519], [1.271, 2.596, 9.672], [3.383, 2.754, 14.695], [6.46, 1.243, 6.042], [0.796, 6.185, 13.062], [7.334, 5.438, 5.759], [0.918, 10.482, 6.556], [5.293, 10.36, 8.287], [8.407, 6.592, 6.218], [3.147, 2.494, 6.125], [8.13, 8.116, 14.569], [5.902, 8.982, 10.69], [2.041, 4.934, 6.096], [6.105, 4.55, 8.009], [6.341, 0.931, 7.635], [5.365, 10.352, 9.903], [0.314, 2.493, 8.369], [7.405, 8.448, 8.214], [1.404, 9.787, 10.433], [0.814, 1.424, 7.279], [8.409, 8.034, 5.387], [5.873, 8.886, 7.826], [4.812, 5.267, 10.198], [0.693, 5.272, 6.963], [3.246, 7.664, 11.49], [5.553, 1.442, 12.281], [3.574, 0.929, 6.17], [9.287, 2.164, 8.762], [5.403, 2.779, 9.86], [3.861, 0.274, 7.646], [2.715, 8.717, 12.618], [2.281, 0.068, 5.658], [0.341, 9.369, 9.311], [4.656, 6.385, 15.741], [9.611, 8.835, 14.656], [5.023, 4.856, 16.289], [0.79, 6.619, 9.716], [9.02, 1.202, 10.05], [8.077, 3.547, 13.181], [0.989, 2.352, 11.256], [7.872, 6.982, 7.71], [10.147, 10.115, 5.608], [5.003, 0.852, 5.372], [4.511, 8.135, 10.59], [10.296, 7.872, 9.554], [0.218, 3.897, 7.628], [6.346, 2.152, 11.044], [2.072, 1.4, 11.943], [9.927, 5.966, 6.192], [1.153, 6.205, 8.191], [3.833, 6.45, 12.378], [7.592, 0.254, 5.382], [4.64, 4.067, 12.484], [3.555, 4.084, 8.136], [7.479, 1.155, 10.436], [9.128, 4.752, 12.914], [7.337, 3.265, 11.772], [0.055, 5.055, 12.174], [6.264, 4.364, 6.377], [5.013, 5.471, 11.82], [9.534, 10.262, 9.614], [10.468, 5.539, 10.627], [4.898, 4.13, 9.05], [6.822, 3.818, 14.254], [6.743, 2.852, 5.928], [3.355, 4.049, 6.51], [1.186, 0.806, 14.348], [0.94, 9.397, 7.76], [4.732, 4.597, 5.822], [8.635, 9.6, 5.91], [7.211, 8.439, 9.835], [4.471, 9.565, 21.812], [5.806, 1.864, 15.57], [0.41, 9.427, 17.926], [5.839, 3.225, 18.141], [6.744, 8.392, 16.343], [7.24, 0.819, 23.572], [1.942, 9.563, 21.606], [0.7, 2.565, 23.194], [7.24, 7.821, 23.584], [3.31, 0.312, 16.453], [7.24, 4.314, 23.578], [4.796, 4.319, 23.62], [4.101, 4.295, 18.125], [4.796, 7.813, 23.623], [4.475, 2.567, 21.807], [3.058, 4.168, 19.962], [0.547, 0.959, 19.249], [8.031, 4.353, 19.874], [0.553, 3.911, 19.158], [5.854, 9.813, 17.653], [5.945, 2.566, 23.201], [9.718, 9.565, 21.815], [7.183, 2.422, 19.489], [8.524, 7.768, 19.994], [9.576, 0.578, 17.885], [4.798, 0.818, 23.623], [7.191, 6.074, 21.623], [5.943, 9.565, 23.204], [10.462, 5.984, 17.992], [0.658, 7.713, 19.736], [6.842, 3.456, 16.349], [0.695, 6.066, 23.197], [10.149, 4.069, 17.208], [2.247, 1.78, 15.852], [5.903, 0.962, 19.778], [3.357, 7.816, 22.092], [5.939, 6.066, 23.204], [8.193, 2.211, 17.626], [0.109, 1.986, 16.553], [8.604, 7.817, 22.105], [5.297, 5.602, 19.124], [7.19, 9.567, 21.619], [7.179, 6.211, 19.479], [4.474, 6.068, 21.804], [10.052, 4.319, 23.625], [3.167, 6.513, 15.202], [1.993, 7.819, 23.57], [5.942, 7.961, 19.663], [9.72, 6.069, 21.811], [1.441, 5.829, 19.472], [6.829, 9.77, 19.453], [5.915, 6.927, 14.879], [3.36, 4.317, 22.089], [4.921, 7.441, 16.998], [10.222, 9.279, 13.231], [1.946, 2.568, 21.606], [3.18, 8.139, 19.83], [1.993, 4.313, 23.563], [1.72, 9.573, 19.538], [3.362, 0.816, 22.089], [8.608, 4.318, 22.104], [10.053, 0.817, 23.623], [9.722, 2.569, 21.811], [0.698, 9.563, 23.196], [7.805, 6.902, 17.666], [8.61, 0.817, 22.101], [1.993, 0.814, 23.56], [2.709, 2.83, 17.674], [9.645, 7.82, 18.284], [1.944, 6.072, 21.61], [10.051, 7.814, 23.628], [7.195, 2.572, 21.617], [9.977, 1.26, 14.757], [5.097, 0.245, 16.222], [0.93, 3.696, 12.148], [9.974, 1.682, 11.31], [1.898, 2.415, 19.535], [0.065, 7.781, 15.539], [6.686, 7.612, 13.266], [5.077, 2.666, 13.733], [8.296, 9.444, 17.86], [2.889, 6.011, 18.135], [6.376, 9.051, 12.227], [6.441, 6.128, 12.227], [8.476, 0.758, 19.803], [5.901, 9.588, 15.092], [1.38, 10.119, 12.425], [1.261, 6.285, 14.932], [9.378, 10.215, 15.597], [8.467, 4.538, 16.407], [0.904, 4.564, 15.796], [4.419, 7.288, 18.791], [2.976, 0.725, 19.958], [8.822, 2.318, 13.951]]}, "structure_after_r2SCAN": {"cell_angstrom": [10.5, 10.5, 29.0], "elements": "O O O O Si O O Si Si Si O O Si O O O O Si Si O O O O O Si Si O Si O O O O O Si Si Si O Si Si Si Si O O O O O O Si O O O O O O O O O O Si Si Si O O Si O O Si O O O Si O O O O O Hf O O Hf O O O O Hf O O O O O O O Hf O Hf O Hf O O Hf O O Hf Hf Hf Hf O Hf Hf O O Hf O O Hf O O O O O O Hf Hf O Hf O O O O O Hf Hf Hf O O Hf O Hf O O Hf O O O Ga Ga O O Sn O Ga Sn O O O O O O Sn Sn O O O Ga O O", "tags": "1011010000011000100100010110010101111111100011011001010111101110100100012111122221221221111122111222111211122112121221212111211212122222122112221111111111111111111111", "positions_angstrom": [[2.109, 6.998, 10.51], [8.428, 9.501, 7.519], [1.272, 2.613, 9.666], [3.24, 2.71, 14.514], [6.46, 1.243, 6.042], [0.695, 6.222, 12.931], [7.334, 5.438, 5.759], [0.918, 10.482, 6.556], [5.293, 10.36, 8.287], [8.407, 6.592, 6.218], [3.147, 2.494, 6.125], [8.093, 8.068, 14.41], [5.867, 8.982, 10.638], [2.041, 4.934, 6.096], [6.105, 4.55, 8.009], [6.341, 0.931, 7.635], [5.366, 10.381, 9.9], [0.314, 2.493, 8.369], [7.405, 8.448, 8.214], [1.441, 9.764, 10.368], [0.814, 1.424, 7.279], [8.409, 8.034, 5.387], [5.873, 8.886, 7.826], [4.793, 5.296, 10.15], [0.693, 5.272, 6.963], [3.236, 7.683, 11.447], [5.53, 1.426, 12.196], [3.574, 0.929, 6.17], [9.287, 2.164, 8.762], [5.37, 2.756, 9.816], [3.861, 0.274, 7.646], [2.696, 8.726, 12.587], [2.281, 0.068, 5.658], [0.34, 9.342, 9.283], [4.582, 6.353, 15.519], [9.557, 8.802, 14.484], [4.881, 4.807, 16.039], [0.777, 6.594, 9.705], [9.041, 1.184, 10.036], [7.963, 3.572, 13.065], [1.017, 2.35, 11.24], [7.872, 6.982, 7.71], [10.147, 10.115, 5.608], [5.003, 0.852, 5.372], [4.458, 8.167, 10.498], [10.291, 7.856, 9.574], [0.218, 3.897, 7.628], [6.332, 2.107, 10.954], [2.129, 1.394, 11.873], [9.927, 5.966, 6.192], [1.153, 6.205, 8.191], [3.909, 6.526, 12.352], [7.592, 0.254, 5.382], [4.513, 4.104, 12.398], [3.555, 4.084, 8.136], [7.502, 1.117, 10.423], [9.077, 4.72, 12.834], [7.289, 3.272, 11.64], [0.0, 5.022, 12.092], [6.264, 4.364, 6.377], [5.005, 5.481, 11.75], [9.552, 10.244, 9.617], [10.435, 5.47, 10.543], [4.898, 4.13, 9.05], [6.681, 3.847, 14.095], [6.743, 2.852, 5.928], [3.355, 4.049, 6.51], [1.049, 0.777, 14.145], [0.94, 9.397, 7.76], [4.732, 4.597, 5.822], [8.635, 9.6, 5.91], [7.203, 8.441, 9.833], [4.362, 9.499, 21.539], [5.668, 1.798, 15.359], [0.303, 9.379, 17.678], [5.74, 3.175, 17.902], [6.672, 8.346, 16.131], [7.131, 0.753, 23.298], [1.833, 9.498, 21.332], [0.591, 2.5, 22.921], [7.131, 7.755, 23.31], [3.179, 0.202, 16.205], [7.131, 4.248, 23.304], [4.688, 4.254, 23.347], [4.007, 4.232, 17.841], [4.687, 7.748, 23.35], [4.366, 2.502, 21.534], [2.961, 4.107, 19.697], [0.454, 0.907, 18.983], [7.941, 4.279, 19.618], [0.464, 3.867, 18.913], [5.72, 9.763, 17.441], [5.836, 2.5, 22.927], [9.609, 9.499, 21.541], [7.071, 2.344, 19.224], [8.426, 7.694, 19.727], [9.465, 0.513, 17.618], [4.689, 0.752, 23.35], [7.082, 6.008, 21.349], [5.834, 9.499, 22.93], [10.404, 5.941, 17.723], [0.561, 7.667, 19.472], [6.788, 3.334, 16.118], [0.586, 6.0, 22.923], [10.101, 4.035, 16.952], [2.13, 1.695, 15.645], [5.81, 0.893, 19.563], [3.248, 7.75, 21.818], [5.83, 6.001, 22.93], [8.024, 2.057, 17.349], [0.011, 1.958, 16.339], [8.495, 7.752, 21.832], [5.193, 5.53, 18.867], [7.081, 9.501, 21.345], [7.08, 6.139, 19.207], [4.365, 6.002, 21.53], [9.943, 4.254, 23.352], [3.09, 6.583, 15.015], [1.884, 7.753, 23.296], [5.85, 7.882, 19.431], [9.611, 6.003, 21.537], [1.359, 5.786, 19.206], [6.727, 9.699, 19.196], [5.877, 6.861, 14.702], [3.251, 4.251, 21.815], [4.853, 7.392, 16.785], [10.19, 9.23, 13.075], [1.838, 2.502, 21.332], [3.08, 8.057, 19.578], [1.884, 4.247, 23.29], [1.631, 9.517, 19.256], [3.253, 0.75, 21.816], [8.499, 4.252, 21.83], [9.944, 0.751, 23.35], [9.614, 2.504, 21.538], [0.589, 9.498, 22.922], [7.723, 6.825, 17.417], [8.501, 0.751, 21.827], [1.884, 0.748, 23.286], [2.609, 2.759, 17.431], [9.564, 7.756, 18.01], [1.835, 6.006, 21.337], [9.942, 7.748, 23.354], [7.086, 2.506, 21.343], [9.842, 1.237, 14.534], [4.973, 0.164, 15.977], [0.907, 3.683, 12.15], [10.012, 1.63, 11.318], [1.791, 2.362, 19.27], [-0.008, 7.772, 15.421], [6.674, 7.557, 13.122], [4.94, 2.657, 13.573], [8.184, 9.365, 17.593], [2.788, 5.953, 17.866], [6.316, 9.029, 12.177], [6.476, 6.053, 12.121], [8.379, 0.685, 19.544], [5.833, 9.527, 14.877], [1.362, 10.118, 12.318], [1.204, 6.303, 14.774], [9.296, 10.19, 15.403], [8.384, 4.459, 16.233], [0.85, 4.544, 15.552], [4.334, 7.217, 18.553], [2.872, 0.667, 19.692], [8.614, 2.339, 13.938]]}, "run_times": ["melt and quench of 2 cells with the learned potential PET-MAD, 64 runs (166 atoms): 2,485 to 5,979 s each on 4 vCPUs (AMD EPYC, Intel Xeon).", "r²SCAN relaxation, 128 runs (166 atoms): 150 to 1,558 s each on 16 vCPUs (AMD EPYC, Intel Xeon).", "HSE06 single point, 4 runs (166 atoms): 434 to 637 s each on 16 vCPUs (AMD EPYC)."]}